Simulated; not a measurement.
{"film": "amorphous InGaZnO₄ (cooled at 3 K/ps)", "defect": "one added H", "method": "Plane-wave PAW DFT in VASP 6.6.1, with the potentials In_d, Ga_d_GW, Zn, O and H, at 450 eV, in a periodic amorphous cell of about 72 metal atoms, made self-consistent at the one k-point (¼, ¼, ¼). Each run begins with a rough one in PBEsol, which in a charged cell gives a BRMIX warning, as it starts from neutral atoms. Every run is a single point at a structure that r²SCAN relaxed in our DFT code, in a cell that a learned potential had quenched. A defect's structure is a minimum from a search about one site. It needn't be the lowest there, nor its charge the stable one. The cell has one defect for about 100 O, and a uniform background cancels any charge. Its O are matched to the perfect film's by the least movement, which also names any vacant site, and a distance from the defect is from the nearest of that site and its H. r²SCAN and LAK are meta-GGAs, and HSE06 is a screened hybrid. A quadrupole coupling, as NMR sees it, is C_Q = eQV_zz/h, where V_zz is the largest principal value in size of the electric field gradient at the nucleus, with the atoms at rest and no spin. η is that tensor's asymmetry, from 0 to 1, and near 1 the sign of C_Q means little. Q is 2.85783 for ²H, −25.58 for ¹⁷O, 772 for ¹¹⁵In, 107 for ⁷¹Ga and 122 for ⁶⁷Zn, in mb (Pyykkö, Mol. Phys. 116, 1328, 2018), the last good to 8%. The cores are frozen, so their polarisation is left out. The atoms described are any H, any hydroxyl's O, the nearest metal to any H on metal and, where electrons are trapped, the nearby metal or pair of metals whose spheres gain most s electrons in r²SCAN. Beside an H, those must also match the metals that hold the electrons in our DFT code. If that leaves no O or no metal, the most changed one is added, which is that within 4 Å whose 1s level the defect moves most, up or down. In, Ga and Zn count as bonded to O within 2.65, 2.35 and 2.5 Å, and to H within 2.45, 2.2 and 2.25, and H to O within 1.3.", "film's_making": "The film is modelled by 8 cubic, periodic and stoichiometric cells of 168 atoms, with no surface and no hydrogen of their own. A learned potential cooled each from a melt, at 3 K/ps from 1,900 to 700 K, at no pressure. r²SCAN relaxed the cells to zero pressure, though a cube keeps a shear stress of about 1 GPa, and aged them: it put a vacancy (neutral, and +2) or a proton at each O, or a hydride beside each metal atom, relaxed, undid that and relaxed again, and kept any form that was over 0.04 eV lower with no O–O or metal–metal bond. A wider search can still find lower ones. A sputtered or ALD film isn't made so, and its structure may differ.", "known_errors": "Against PySCF's r²SCAN with all electrons in 11 small molecules, the gradients at In, Ga and Zn were on average 10 to 12% too small with the usual potentials, and 2 to 4% with semicore ones, which free the next s and p shells. With either they were about 4% too small at O, and 3% too large at H. In four cells of amorphous InGaZnO₄, semicore potentials raised In's by 10%, Ga's by 9% and Zn's by 4%. No value here is corrected for that. In five defects' cells with the usual potentials, a cutoff of 600 eV or four k-points moved an element's in r²SCAN by under 1% on average. No larger cell was tried, and no second code has repeated a film.", "lab_check": "Against seven measured couplings of Zn, Ga and O in crystalline oxides and hydroxides, r²SCAN's median miss was 20%, which misses our bar of 15%, LAK's 20% and HSE06's 18%. r²SCAN's were 20 to 26% too small at three Ga, 43% at the one Zn, and up to 17% too large at three O. With semicore potentials, which we tried afterwards, its median miss was 18%. We found none at In or H, or in a film.", "series": "Quadrupole couplings: added H atoms in amorphous InGaZnO₄ (cooled at 3 K/ps)", "cell": {"name": "cell 2, site 92", "atoms_with_no_defect": "In24 Ga24 Zn24 O96", "side_Å": 12.95, "film's_density_g/cm³": 5.88}, "charge": "−1", "hydrogen_is": "a hydroxyl", "atoms_within_4_Å_of_the_defect_or_described_below,_by_their_numbers_in_this_cell,_xyz_in_Å": "H 168: 0.00 0.00 0.00; O 97: -0.12 0.34 -0.92; O 156: 0.34 -0.98 1.29; Ga 28: -1.29 -0.60 2.05; Zn 64: -1.92 0.88 -1.41; In 23: 1.03 2.17 -0.93; In 12: 0.63 -2.54 -0.09; O 143: -1.58 1.19 1.80; O 92: 0.84 2.86 1.06; O 86: 2.89 1.26 -0.61; Zn 57: 2.14 -1.29 2.21; O 95: -2.82 -0.86 -1.59; O 113: -2.56 -1.80 1.41; O 96: 1.33 -2.45 -2.11; O 132: -1.10 -3.27 -1.13; O 85: -2.42 2.64 -0.56; O 121: 2.43 -2.63 0.91; Zn 71: -2.81 -2.40 -0.46; In 0: -0.14 2.45 2.82; Ga 44: -2.64 2.60 1.23; In 2: -0.37 2.68 -3.40", "about_this_form": ["In r²SCAN this form's highest filled level lies over the conduction edge or within 0.3 eV of it, so in a larger cell the band may take its electrons.", "Its H is bonded as at charge +1, and metals nearby trap the two further electrons. Except in Ga-rich films with no In, such forms nearly always lie over their site's form at +1 in HSE06, even with the Fermi level at the conduction edge."], "nuclei": [{"nucleus": "²H of atom 168", "is": "a hydroxyl's H", "neighbours_(and_how_many_O_each_metal_has)": "nearest O at 0.984 and 1.66 Å; its O has Zn at 1.95 Å (4 O), In at 2.17 Å (4 O)", "C_Q_MHz": {"r²SCAN": 0.228, "LAK": 0.227, "HSE06": 0.23}, "η": {"r²SCAN": 0.04, "LAK": 0.04, "HSE06": 0.04}}, {"nucleus": "¹⁷O of atom 97", "is": "a hydroxyl's O", "neighbours_(and_how_many_O_each_metal_has)": "Zn at 1.95 Å (4 O), In at 2.17 Å (4 O); H at 0.984 Å", "from_the_defect_Å": 0.98, "in_the_perfect_film": "Zn at 1.95 Å (4 O), In at 2.01 Å (4 O), In at 2.09 Å (5 O)", "moved_from_there_Å": 1.45, "in_the_perfect_film_in_r²SCAN": {"C_Q_MHz": 4.86, "η": 0.53}, "C_Q_MHz": {"r²SCAN": -4.4, "LAK": -4.59, "HSE06": -4.51}, "η": {"r²SCAN": 0.77, "LAK": 0.64, "HSE06": 0.76}}, {"nucleus": "¹¹⁵In of atom 2", "is": "a metal with a share of the trapped electrons", "neighbours": "O at 2.11, 2.12, 2.22 and 2.41 Å; nearest metal In at 2.88 Å", "from_the_defect_Å": 4.34, "in_the_perfect_film": "O at 2.06, 2.07, 2.09, 2.19 and 2.23 Å; nearest metal Zn at 3.00 Å", "moved_from_there_Å": 0.24, "s_electrons_gained_in_r²SCAN": 0.16, "in_the_perfect_film_in_r²SCAN": {"C_Q_MHz": 237, "η": 0.92}, "C_Q_MHz": {"r²SCAN": -260, "LAK": -271, "HSE06": -285}, "η": {"r²SCAN": 0.55, "LAK": 0.53, "HSE06": 0.52}}], "other_atoms_within_4_Å": {"columns": "the atom (and its neighbours), its distance from the defect in Å, C_Q in MHz in the perfect film in r²SCAN, the same here in r²SCAN, LAK and HSE06, and η here in r²SCAN", "rows": ["O 156 (InGaZn) 1.66 4.56 4.53 4.31 4.72 0.34", "Ga 28 (4 O) 2.49 9.8 -7.0 -7.0 -7.2 0.73", "Zn 64 (4 O) 2.54 24.1 25.7 26.1 25.7 0.03", "In 23 (4 O) 2.58 -297 -156 -165 -173 0.74", "In 12 (5 O) 2.62 -218 -245 -243 -259 0.87", "O 143 (InGa2) 2.68 5.08 5.64 5.33 5.86 0.54", "O 92 (In2Zn) 3.16 4.17 4.10 3.76 4.35 0.69", "O 86 (In2Ga) 3.21 4.29 4.36 3.97 4.63 0.33", "Zn 57 (4 O) 3.34 -22.7 -24.9 -25.0 -25.8 0.35", "O 95 (GaZn2) 3.35 3.94 3.11 2.82 3.31 0.19", "O 113 (InGaZn2) 3.43 -2.97 -3.11 -2.99 -3.16 0.69", "O 96 (In3Ga) 3.50 -2.65 -2.83 -2.64 -2.95 0.83", "O 132 (In3Zn) 3.62 -2.36 -2.34 -2.25 -2.46 0.57", "O 85 (InGaZn) 3.63 4.94 4.98 4.65 5.20 0.26", "O 121 (InGaZn) 3.69 4.02 4.23 3.88 4.45 0.29", "Zn 71 (4 O) 3.72 14.3 16.0 16.3 16.5 0.38", "In 0 (6 O) 3.74 316 283 280 297 0.32", "Ga 44 (4 O) 3.90 19.1 18.0 18.1 18.7 0.83"]}, "run_times": ["r²SCAN ground state, with core levels and field gradients, in VASP, 2 runs (168 to 169 atoms): 777 to 847 s each on 16 vCPUs (AMD EPYC).", "LAK ground state, with core levels and field gradients, in VASP (169 atoms): 1,207 s on 16 vCPUs (AMD EPYC).", "HSE06 ground state, with core levels and field gradients, in VASP (169 atoms): 2,907 s on 16 vCPUs (Intel Xeon)."]}